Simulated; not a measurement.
{"formula": "C23H16", "space_group": "P-1", "property": "orbital make-up of the electronic states", "method": {"name": "r²SCAN+rVV10, with Löwdin's projections of the states", "program": "our DFT code", "known_error": "In our tests on 61 crystals, our DFT code and VASP agreed within 0.05 eV on a centre and 1 point on a share nine times in ten, but another choice of orbitals often changes a share by 10 to 60% of itself, and typically moves a centre by 0.1 eV, or by 0.3 for an early metal's d and 0.7 for a metal's p."}, "notes": ["Our DFT code projects the states on free atoms' orbitals, made orthogonal by Löwdin's method, and our own script averages over energy, so counts and shares are approximate.", "A shell's centre is the mean energy of the middle 80% of its filled states, over all its element's atoms, and its marks are the means around their 10% and 90% points. Its count includes its share of the bonds, so a formally empty shell has one too.", "Energies are from the valence-band top, and states are counted down to −12 eV, or −17 for C 2p. A shell may have gaps between its marks, so its centre is a mean and needn't be a level. Weight in a distant band can pull a mark far out, and the centre too.", "The shares of the highest filled and the lowest empty state are means over any states that are degenerate with them. Those within 0.3 eV can differ, since a flatter band nearby can outweigh that state.", "The rest of the states lies in shells that aren't named, such as most elements' outer s, or in no orbital, as between the atoms.", "The remaining notes are on the crystal's structure and ground state.", "In a crystal of molecules, the gap in r²SCAN+rVV10 was typically 35 to 45% narrower than by G₀W₀ in our tests."], "structure": {"cell": {"a": 8.411, "b": 9.657, "c": 10.088, "alpha": 107.88, "beta": 100.22, "gamma": 105.09}, "sites": [["C", "2i", 0.023, 0.265, 0.4009], ["C", "2i", 0.07, 0.28, 0.2797], ["C", "2i", 0.1084, 0.3794, 0.5372], ["C", "2i", 0.1178, 0.9006, 0.2509], ["C", "2i", 0.1358, 0.7664, 0.1639], ["C", "2i", 0.2032, 0.4093, 0.2917], ["C", "2i", 0.2021, 0.9648, 0.3985], ["C", "2i", 0.2349, 0.6916, 0.222], ["C", "2i", 0.2394, 0.5094, 0.5505], ["C", "2i", 0.2495, 0.4218, 0.1601], ["C", "2i", 0.2549, 0.5518, 0.1249], ["C", "2i", 0.2784, 0.2938, 0.0619], ["C", "2i", 0.2787, 0.551, 0.9889], ["C", "2i", 0.2897, 0.1639, 0.0956], ["C", "2i", 0.2872, 0.526, 0.4293], ["C", "2i", 0.3015, 0.4281, 0.8928], ["C", "2i", 0.303, 0.2971, 0.9264], ["C", "2i", 0.3011, 0.8919, 0.4575], ["C", "2i", 0.3174, 0.043, -0.0006], ["C", "2i", 0.318, 0.7557, 0.3719], ["C", "2i", 0.3321, 0.1714, 0.8297], ["C", "2i", 0.3381, 0.0459, 0.8647], ["C", "2i", 0.4161, 0.6726, 0.4394], ["H", "2i", 0.0015, 0.191, 0.1734], ["H", "2i", 0.0367, 0.954, 0.2038], ["H", "2i", 0.0807, 0.8357, 0.6109], ["H", "2i", 0.0675, 0.7153, 0.0493], ["H", "2i", 0.0693, 0.3684, 0.6314], ["H", "2i", 0.1895, 0.0705, 0.4668], ["H", "2i", 0.2776, 0.1601, 0.1995], ["H", "2i", 0.2844, 0.6533, 0.9638], ["H", "2i", 0.3045, 0.6014, 0.6561], ["H", "2i", 0.3249, 0.4317, 0.7916], ["H", "2i", 0.3258, 0.9457, 0.0288], ["H", "2i", 0.3514, 0.1774, 0.7278], ["H", "2i", 0.3613, 0.9498, 0.791], ["H", "2i", 0.369, 0.9418, 0.5721], ["H", "2i", 0.4867, 0.7449, 0.5523], ["H", "2i", 0.5092, 0.645, 0.3814]], "relaxed_in": "r²SCAN+rVV10", "starting_structure": "a measured one from the Crystallography Open Database"}, "values": {"filled_shells": {"C 2p": {"electrons_per_atom": 3.1, "centre_eV": -5.24, "lower_mark_eV": -11.5, "upper_mark_eV": -1.1}, "H 1s": {"electrons_per_atom": 0.7, "centre_eV": -5.74, "lower_mark_eV": -9.7, "upper_mark_eV": -3.1}}, "shares_within_0.3_eV_of_the_valence_band_top_percent": {"C 2p": 98, "the rest": 1}, "shares_within_0.3_eV_of_the_conduction_band_bottom_percent": {"C 2p": 96, "the rest": 4}, "shares_of_the_highest_filled_state_percent": {"C 2p": 98, "the rest": 1}, "shares_of_the_lowest_empty_state_percent": {"C 2p": 95, "H 1s": 1, "the rest": 4}}, "ground_state": {"method": "r²SCAN+rVV10", "program": "our DFT code", "energy_above_hull_meV_per_atom": 149, "magnetic_order": "none"}, "notes_on_the_results": {"notes": ["The remaining notes are on the crystal's structure and ground state.", "Its volume ends 6% smaller than in the measured structure from which it began. The calculation leaves out thermal and zero-point expansion."]}, "run_times": {"this_property": ["Our DFT code, r²SCAN+rVV10 single point with density of states (78 atoms, 36 k-points, 294-point k-mesh for the density of states): 5.6 min on 16 vCPUs (Intel Xeon)."]}}